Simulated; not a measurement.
{"formula": "BaYAl", "space_group": "Cmcm", "property": "Bader charges", "method": {"name": "r²SCAN+rVV10, with Bader's analysis of the density", "program": "our DFT code", "known_error": "In our tests on over 100 crystals, our DFT code's and VASP's mean charges of an element differed by 0.01 e in the median, and by about 0.3 e at most, in perchlorates, where our DFT code's match a calculation with all the electrons."}, "notes": ["A Bader charge is not an oxidation state: in a salt it's usually smaller, and in an alloy it also counts how the atoms share the space.", "Our own script averages the atoms' charges, and gives any maximum of the density on a bond between two like atoms of a non-metal or metalloid to those atoms.", "Electrons between the atoms, as in an electride, count as an atom's unless the density has a maximum there."], "caution": "The crystal's structure or ground state is in some doubt; see the notes after the results.", "structure": {"cell": {"a": 4.396, "b": 24.486, "c": 4.193}, "sites": [["Ba", "4c", 0, 0.1791, 0.25], ["Y", "4c", 0, 0.4402, 0.25], ["Al", "4c", 0, 0.034, 0.25]], "relaxed_in": "r²SCAN+rVV10", "starting_structure": "a calculated one from the Alexandria database"}, "values": {"mean_charges_e": {"Ba": 0.49, "Y": 1.06, "Al": -1.54}, "mean_basin_volumes_Å3": {"Ba": 49.8, "Y": 28.7, "Al": 34.2}}, "ground_state": {"method": "r²SCAN+rVV10", "program": "our DFT code", "energy_above_hull_meV_per_atom": 95, "magnetic_order": "antiferromagnetic"}, "notes_on_the_results": {"notes": ["The remaining notes are on the crystal's structure and ground state.", "Only some starts reach its moments, and DFT often gives such a metal moments that the real one lacks, so this one's may not be real.", "In its magnetic order, a distortion strains the crystal by up to 0.9% and shifts atoms by up to 0.05 Å, which is averaged out in the structure that is given."]}, "run_times": {"this_property": ["Our DFT code, r²SCAN+rVV10 single point with Bader charges, 2 runs (12 atoms, 240 k-points, spin-polarised): 2.5 to 4.6 min each on 16 vCPUs."]}}